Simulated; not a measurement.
{"formula": "YCu", "space_group": "Pm-3m", "property": "relaxed structure and ground state", "method": {"name": "B3LYP", "program": "dft", "in_general": "The crystal is relaxed with density functional theory in a plane-wave PAW code, using B3LYP, a hybrid functional that was fitted to molecules, with a fifth of exact exchange, with spin. DFT starts from a learned potential's guess (PET-MAD or PET-OMat) where that lies near the starting structure, and from the starting structure too where the guess goes far. A few collinear magnetic orders are tried wherever a moment survives, and the relaxation keeps the starting symmetry unless such an order lowers it. All this is at 0 K, for perfectly ordered crystals, without zero-point energy, spin–orbit coupling, a Hubbard U or long-range dispersion forces. Here r²SCAN relaxes each crystal first and searches its magnetic orders. B3LYP then relaxes it again on a coarser k-mesh, and its energy is corrected to the usual mesh by the change that r²SCAN shows between the two. In HSE06, where we tested it, that leaves an error of about 2 meV per atom in an insulator, and up to 20 in a metal. Where both functionals give a crystal no moments and a gap of over 0.15 eV, and r²SCAN shows that the coarser mesh displaces its structure, that is corrected in the same way."}, "notes": ["B3LYP began from r²SCAN's result, and ran on a coarser k-mesh. Its energy is corrected to the usual mesh by the change that r²SCAN shows between the two, which in a metal leaves it uncertain by 5 to 20 meV per atom."], "values": {"volume_Å3_per_atom": 21.78, "density_g_per_cm3": 5.81, "formation_energy_eV_per_atom": -0.329, "band_gap_eV": 0.0, "magnetic_order": "none"}, "structure": {"cell": {"a": 3.518}, "sites": [["Y", "1a", 0, 0, 0], ["Cu", "1b", 0.5, 0.5, 0.5]], "relaxed_in": "B3LYP", "starting_structure": "a calculated one from the Materials Project", "before_relaxation": {"space_group": "Pm-3m", "cell": {"a": 3.458}, "sites": [["Y", "1a", 0, 0, 0], ["Cu", "1b", 0.5, 0.5, 0.5]]}}, "notes_on_the_results": {"notes": ["Relaxed YCu: space group Pm-3m, 2 atoms in the primitive cell, 21.78 Å³ per atom, 5.81 g/cm³", "Neighbours: Y has 8 Cu at 3.05 Å and 6 Y at 3.52 Å. Cu has 8 Y at 3.05 Å and 6 Cu at 3.52 Å.", "Formation energy: −0.329 eV per atom, from hcp Y (space group P6_3/mmc, antiferromagnetic in the lowest state that our search found in B3LYP, unlike the real metal) and fcc Cu (space group Fm-3m).", "Magnetism: no moments. No lower state with moments came from a search in r²SCAN.", "r²SCAN had relaxed the crystal to 20.77 Å³ per atom.", "Band gap (B3LYP): none, so it is a metal."]}, "run_times": {"this_calculation": ["r²SCAN single point, 12 runs: from 4 s (2 atoms, 11×11×11 k-mesh) to 12 s (4 atoms, 864 k-points, spin-polarised, light settings) on 4 vCPUs (AMD EPYC), summing to 75 s.", "r²SCAN relaxation, 2 runs (2 atoms): 6 s (2,000 k-points, 2 steps) and 11 s (5,324 k-points, 4 steps) on 4 vCPUs (AMD EPYC).", "B3LYP relaxation (2 atoms, 11×11×11 k-mesh, 5 steps): 2.8 min on 16 vCPUs (AMD EPYC).", "Together these used 50 vCPU-minutes."]}}